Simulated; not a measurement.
{"formula": "ZnSO4", "space_group": "Pnma", "property": "point defect", "of": {"defect": "Mg on Zn's site"}, "method": {"name": "r²SCAN supercell at one k-point, searched from several starting structures in PBEsol, corrected for its size, and set against HSE06's band edges", "program": "VASP 6.6.1, with our DFT code for the band edges and the permittivity, and pydefect 0.10.1 for the correction"}, "notes": ["An electron that might trap itself beside it wasn't sought. Only the nearest neighbours are listed, so longer bonds may be left out. HSE06 often makes so wide a gap too narrow, by a few tenths of an eV or, in the widest, by over 2 eV, so levels may lie further from one edge or both than is given, and one just inside the true gap may be missed. The edges' error also passes into the formation energies of charged states, and of those with a shallow or localised carrier.", "The remaining notes are on the crystal's structure and ground state.", "The gap in r²SCAN is typically 20 to 30% too narrow, by our tests."], "caution": "Some of these results are doubtful; see the notes after them.", "structure": {"cell": {"a": 8.615, "b": 6.678, "c": 4.763}, "sites": [["Zn", "4a", 0, 0, 0], ["S", "4c", 0.1785, 0.25, 0.4709], ["O", "4c", 0.1261, 0.25, 0.7676], ["O", "4c", 0.353, 0.25, 0.453], ["O", "8d", 0.125, 0.0663, 0.3331]], "relaxed_in": "r²SCAN", "starting_structure": "a measured one from the Crystallography Open Database"}, "values": {"host_band_gap_eV": 6.23, "stable_charges": [0], "transition_levels": [], "formation_energy_with_fermi_level_at_valence_band_top_eV": {"0": -0.07}, "formation_energy_with_fermi_level_in_mid_gap_eV": -0.07, "growth_for_these_energies": {"favours_the_defect": "most", "chemical_potentials_from_elements_at_0_K_eV": {"Mg": -6.64, "Zn": -3.3}, "in_equilibrium_with": ["solid MgSO₄ from the Materials Project"]}}, "ground_state": {"method": "r²SCAN", "program": "our DFT code", "energy_above_hull_meV_per_atom": 0, "magnetic_order": "none"}, "notes_on_the_results": {"notes": ["By its imaginary polar vibration the perfect crystal would distort at 0 K, and these numbers are for the undistorted form.", "Charges from +2 to −2 were calculated, in a supercell of 96 atoms whose images lie 10.9 Å apart. There, at one mean-value k-point, away from Γ, VASP relaxed 15 defect structures with PBEsol, and then, with r²SCAN, the best at each charge that the defect held. A relaxation stops, often at its first step in the second functional, once it is predicted to gain under 4 meV more in the first or 8 meV in the second, and that gain is counted. One that runs out of steps may have up to 50 meV left. The size correction (after Kumagai and Oba) uses a static permittivity taken as 9 to 59 by axis. In our DFT code's perturbation theory with r²SCAN a polar vibration is imaginary, at 43i cm⁻¹, so the crystal has no static permittivity of its own, and that vibration is taken as real and very soft.", "Aligned by the mean electrostatic potential, HSE06's valence-band top lies 0.92 eV below r²SCAN's, and its conduction-band bottom 0.50 eV above r²SCAN's, whose gap is 4.81 eV with the supercell's settings. Unless it is said below, a deep level stays put while those edges move, so its depth changes by that edge's shift.", "At a charge of 0, it has 6 O at 1.98 to 2.24 Å, where Zn had 6 O at 1.97 to 2.28 Å. At a charge of +1 the defect has the localised hole. 66% of its orbital is on one O, with 20% on another O nearby. The first O's bond to S, of 1.48 Å, lengthens by 0.04 Å, and its 2 bonds to Zn, of 2.28 Å, lengthen by 0.47 Å. The O moves 0.35 Å relative to those neighbours.", "The following capture's numbers are only for information, and aren't settled, since the energy of one of its two charges isn't. At a charge of +1 the defect can capture an electron from the conduction-band bottom, which frees 5.26 eV. The atoms then move, by 5.5 amu^½ Å in mass-weighted distance, and give 1.66 eV to phonons, so the emission peaks at 3.60 eV. Of that relaxation, 0.56 eV is the correction for the cell's size, mostly for the ions' polarisation beyond it. The motion and its forces are only those within the cell. By the forces that set off that motion, the phonons' mean energy is 81 meV, and so the Huang–Rhys factor is 20. That makes the band 0.87 eV wide at half its height in the cold, and 0.90 eV at 300 K. The two states' parabolas cross 1.9 eV up, which is the classical barrier to capture without light. Any error in HSE06's gap passes into these energies.", "A hole traps itself beside it by 0.97 eV, and in the perfect crystal by 0.97 eV, so the defect hardly binds it, and the energy and levels at a charge of +1 aren't counted.", "These numbers aren't settled, and are only for information. With the Fermi level at the valence-band top, the formation energy came out at −1.04 eV at a charge of +1. A localised carrier's energy is from an orbital of the distorted cell without it, and moves with its band edge from r²SCAN to HSE06. Counted from the valence-band top, the runs put the level (+1/0) at 0.97 eV.", "O₂ is taken as no richer than at 1000 K and 1 bar, and all else is at 0 K. When neutral it costs about nothing, so it mixes freely with the host.", "Another form of this crystal is 2 meV per atom lower, so this one may be unstable to a distortion that this supercell can't hold."], "on_the_method": {"known_error": "This sort of defect wasn't checked systematically, but donors' levels deeper than 0.1 eV were 0.4 eV from measured ones on average, and anion vacancies' 0.6 eV; formation energies were 0.5 eV off for Schottky and Frenkel pairs, nearly all in halides, and a like calculation of neutral oxygen vacancies was 0.8 eV off."}}, "run_times": {"this_property": ["Our DFT code, r²SCAN single point (24 atoms, 36 k-points): 9 s on 4 vCPUs (Intel Xeon 6975P-C).", "Our DFT code, HSE06 single point (24 atoms, 24 k-points): 26 s on 16 vCPUs (AMD EPYC).", "Our DFT code, r²SCAN single point with band energies (24 atoms, 90 k-points, bands at 4 k-points): 14 s on 4 vCPUs (Intel Xeon).", "Our DFT code, r²SCAN DFPT Γ-point phonons, permittivity and Born charges with their ground state (24 atoms, 36 k-points, further k-points of its own for the field's response): 46 s on 16 vCPUs (AMD EPYC).", "pydefect, finite-size charge corrections, 18 runs: 3 to 7 s each on 4 vCPUs (AMD EPYC), summing to 66 s.", "Its runs, timed or not, include those on the perfect crystal, and any on an element, but not those behind its hull of competing phases."]}}